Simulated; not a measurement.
{"material": "amorphous Ge₁₀Se₅₄Te₃₆", "family": "selector and phase-change alloys", "design": {"base": "Se", "second": "Ge", "second_percent": 10, "third": "Te", "third_percent": 36, "fourth": null, "fourth_percent": 0}, "nominal_atomic_percent": {"Ge": 10.0, "Se": 54.0, "Te": 36.0}, "method": "One cell of this glass, which learned potentials quenched from the melt and DFT then relaxed. One cell's values scatter about the glass's. The melts were cooled under a load, which was chosen to bring six trial glasses near their measured densities. So fast a quench leaves more disorder than a real glass has, and the composition may really crystallise or unmix. VASP then calculated the cells in r²SCAN+rVV10 at one k-point, without spin. A cell counts as relaxed if no force is over 0.15 eV/Å. A learned potential proposes how the ions follow a strain or a field, and directions in which it slides are pinned. That can leave one cell's modulus a fifth too high. The moduli are Voigt's averages, an upper bound. Neighbours are counted within 0.4 Å of the sum of their covalent radii but not across four-membered rings, and their means are over the atoms. The mean bond length averages each kind of bond's median. The formation energy is from the elements' crystals and molecules, whose runs had their own cutoff and k-meshes, with no correction. The electrons' responses are plain r²SCAN's. The spectrum is of independent electrons on a finer mesh, with the empty bands raised by HSE06's shift. Tauc's line is fitted where α is 100,000 to 400,000 per cm. The index is at 1550 nm, from that spectrum alone. The index leaves out the defects' absorption, below the Tauc gap or under 0.25 eV in r²SCAN. A nearly gapless cell's index can be a fifth from the others'.", "check_against_measurements": {"summary": "Against measurements on chalcogenide films and glasses, this method's mean error, and its root-mean-square error in a change, were: density 3% low and 4% (32 cases, and 1 with no value); Young's modulus 14% low and 20% (32 cases); index 7% high and 11% (18 cases); dielectric constant κ 4% high and 24% (8 cases, and 2 with no value); Tauc gap 22% low and 29% (27 cases). Over amorphous materials of all sorts, they were 1% high and 2% for 50 bond lengths, and 1% high and 13% for 53 coordination numbers. Between like materials the Tauc gap did no better than predicting no change. There were too few cases to judge dielectric constant κ. No formation energy or thermal conductivity was compared.", "properties": {"density": {"bar": "met", "least_change_taken_as_resolved": "10%"}, "Young's modulus": {"bar": "missed, with an error in a change of 20%, against a bar of 13% and 44% for predicting no change", "least_change_taken_as_resolved": "22%"}, "refractive index": {"bar": "missed, with an error in a change of 11%, against a bar of 3.5% and 22% for predicting no change", "least_change_taken_as_resolved": "13%"}, "mean bond length": {"bar": "missed, with an error in a change of 2.7% among films, against a bar of 2% and 22% for predicting no change", "least_change_taken_as_resolved": "4%"}, "mean coordination number": {"bar": "missed, with an error in a change of 13% (15% among films), against a bar of 10% and 69% for predicting no change", "least_change_taken_as_resolved": "17%"}}, "failed": {"Tauc gap, between like materials": "an error in a change of 29%, against a bar of 9% and 24% for predicting no change"}}, "atoms_in_the_cell": {"Ge": 10, "Se": 54, "Te": 36}, "density_g_per_cm3": 4.953, "youngs_modulus_gpa": 16.061, "mean_coordination": 2.32, "mean_bond_length_angstrom": 2.545, "formation_energy_ev_per_atom": 0.013, "bulk_modulus_gpa": 14.601, "shear_modulus_gpa": 6.099, "failures": [], "structure_from_the_learned_potential": {"cubic_cell_side_angstrom": 14.745, "positions_angstrom": {"Ge": [[0.514, 1.566, 10.393], [12.829, 11.3, 14.145], [0.058, 0.704, 5.533], [3.312, 11.795, 1.303], [12.518, 2.675, 11.429], [5.78, 0.42, 11.476], [5.456, 11.933, 4.255], [3.634, 0.442, 14.366], [10.05, 9.275, 13.885], [4.37, 3.139, 0.993]], "Se": [[10.677, 1.152, 11.597], [9.45, 3.802, 8.783], [1.693, 6.119, 13.164], [14.025, 13.093, 13.137], [2.679, 2.474, 10.13], [6.388, 13.113, 2.401], [7.299, 3.596, 3.549], [7.034, 11.875, 11.636], [1.945, 5.533, 5.405], [5.677, 1.131, 0.718], [8.909, 11.425, 5.373], [14.385, 3.96, 1.453], [4.771, 7.721, 3.079], [7.866, 1.908, 8.977], [1.081, 13.413, 6.204], [2.092, 10.099, 0.265], [7.74, 6.493, 5.945], [0.239, 0.699, 3.162], [7.719, 9.366, 1.678], [9.892, 12.603, 3.554], [8.797, 8.825, 10.654], [2.842, 10.408, 6.893], [13.447, 9.13, 13.51], [13.48, 12.011, 1.566], [2.251, 13.933, 1.055], [7.706, 8.988, 14.082], [11.995, 4.861, 12.244], [3.289, 9.785, 10.221], [14.5, 1.941, 12.604], [13.538, 2.794, 9.278], [5.368, 13.409, 6.121], [1.147, 2.521, 6.632], [6.996, 10.147, 4.777], [2.636, 2.601, 14.188], [5.541, 11.779, 0.579], [12.475, 0.915, 5.987], [4.268, 8.643, 6.22], [3.826, 14.069, 12.322], [4.783, 5.011, 8.165], [5.768, 4.987, 0.385], [3.235, 11.343, 3.653], [9.261, 0.587, 7.741], [1.098, 6.97, 2.128], [11.161, 8.078, 0.92], [10.887, 4.621, 2.636], [3.414, 3.359, 3.166], [4.819, 9.627, 11.934], [10.87, 8.471, 11.804], [10.309, 14.361, 1.098], [5.644, 0.041, 9.165], [0.799, 14.028, 9.727], [10.484, 11.605, 13.897], [5.933, 2.771, 11.919], [13.392, 6.38, 7.022]], "Te": [[12.492, 8.965, 3.966], [14.084, 11.841, 5.157], [7.765, 2.628, 13.735], [8.323, 14.594, 4.372], [3.428, 5.75, 11.22], [11.908, 12.394, 6.99], [4.393, 11.943, 8.19], [14.086, 8.803, 6.214], [5.66, 7.139, 11.955], [12.007, 1.252, 0.229], [0.058, 9.818, 2.097], [11.173, 14.476, 9.528], [6.431, 2.257, 5.46], [14.496, 7.984, 10.009], [12.957, 2.279, 2.697], [13.543, 12.785, 10.657], [7.874, 14.074, 12.582], [0.13, 5.428, 11.287], [8.859, 11.238, 9.866], [8.239, 5.445, 10.228], [4.374, 7.132, 0.66], [11.224, 6.631, 8.407], [9.109, 7.28, 2.282], [8.97, 1.675, 2.32], [9.449, 4.83, 13.026], [12.821, 3.545, 5.97], [3.26, 1.39, 7.869], [11.637, 10.041, 8.371], [13.455, 6.04, 2.804], [0.94, 9.594, 11.802], [10.316, 4.187, 5.088], [6.536, 6.929, 8.147], [2.452, 7.864, 4.305], [4.099, 1.181, 4.282], [2.405, 5.962, 7.848], [9.657, 8.229, 6.763]]}}, "structure_relaxed_by_dft": {"cubic_cell_side_angstrom": 14.756, "positions_angstrom": {"Ge": [[0.634, 1.499, 10.499], [12.7, 11.374, 14.195], [0.081, 0.752, 5.75], [3.22, 11.871, 1.329], [12.675, 2.73, 11.497], [5.969, 0.332, 11.534], [5.243, 11.975, 4.361], [3.767, 0.524, 14.467], [9.918, 9.246, 13.924], [4.527, 3.305, 1.008]], "Se": [[10.899, 1.16, 11.778], [9.605, 3.721, 8.705], [1.811, 6.165, 13.071], [13.685, 13.229, 13.032], [2.81, 2.389, 10.241], [6.198, 13.165, 2.521], [7.32, 3.491, 3.446], [6.994, 11.827, 11.786], [1.903, 5.546, 5.483], [5.752, 1.236, 0.901], [8.719, 11.287, 5.369], [14.606, 3.961, 1.529], [4.776, 7.886, 2.959], [7.986, 1.86, 8.819], [0.97, 13.358, 6.304], [2.073, 10.145, 0.236], [7.645, 6.39, 5.816], [0.447, 0.759, 3.384], [7.659, 9.122, 1.746], [9.706, 12.252, 3.444], [8.741, 8.734, 10.55], [2.684, 10.413, 6.904], [13.371, 9.24, 13.523], [13.574, 12.155, 1.511], [2.209, 14.012, 0.953], [7.572, 8.898, 14.146], [12.184, 4.943, 12.269], [3.195, 9.855, 10.213], [14.649, 1.998, 12.692], [13.708, 2.726, 9.333], [5.147, 13.508, 6.16], [1.229, 2.478, 6.867], [6.675, 10.117, 4.969], [2.761, 2.679, 14.273], [5.515, 11.74, 0.774], [12.499, 1.013, 6.072], [4.151, 8.658, 6.265], [4.012, 14.075, 12.475], [4.812, 4.922, 8.115], [5.877, 5.149, 0.299], [3.028, 11.415, 3.673], [9.236, 0.486, 7.462], [1.071, 7.096, 1.993], [11.041, 7.867, 0.82], [10.977, 4.564, 2.542], [3.671, 3.716, 3.207], [4.631, 9.515, 12.012], [10.809, 8.728, 11.764], [10.532, 14.445, 1.221], [5.761, 14.648, 9.224], [0.917, 13.965, 9.824], [10.324, 11.561, 14.282], [6.092, 2.7, 11.983], [13.341, 6.531, 6.938]], "Te": [[12.294, 8.833, 3.593], [13.882, 12.11, 5.079], [7.875, 2.598, 13.791], [8.553, 14.418, 4.537], [3.563, 5.61, 11.183], [11.806, 12.636, 6.999], [4.216, 11.96, 8.217], [13.733, 9.007, 5.969], [5.74, 7.226, 11.574], [12.435, 1.108, 0.344], [0.039, 9.896, 2.043], [11.357, 14.537, 9.66], [6.528, 2.112, 5.341], [14.441, 8.068, 9.975], [13.187, 2.295, 2.795], [13.499, 12.802, 10.532], [8.053, 13.995, 12.639], [0.148, 5.518, 11.262], [8.245, 11.079, 9.699], [8.386, 5.29, 10.256], [4.295, 7.149, 0.597], [11.145, 6.806, 8.273], [9.008, 6.975, 2.187], [9.37, 1.584, 2.704], [9.538, 4.77, 12.911], [12.896, 3.665, 5.991], [3.391, 1.232, 8.034], [11.604, 10.0, 8.006], [13.541, 6.092, 2.762], [0.861, 9.71, 11.76], [10.414, 4.284, 5.032], [6.533, 6.852, 8.123], [2.469, 7.856, 4.274], [3.979, 1.446, 4.259], [2.465, 5.964, 7.904], [9.466, 8.172, 6.507]]}}, "run_times": ["melt and quench on a learned NEP in LAMMPS, and an anneal on PET-MAD-S 1.6, 6 runs (100 atoms): 1,155 to 1,234 s each on 4 vCPUs (AMD EPYC).", "r²SCAN+rVV10 relaxation in VASP, 6 runs (100 atoms): 1,006 to 2,901 s each on 16 vCPUs (AMD EPYC, Intel Xeon).", "r²SCAN response to a field in VASP, 3 runs (100 atoms): 2,985 to 3,894 s each on 16 vCPUs (AMD EPYC).", "r²SCAN+rVV10 force constants in VASP, 3 runs (100 atoms): 829 to 1,130 s each on 16 vCPUs (AMD EPYC).", "r²SCAN+rVV10 elastic constants in VASP, 6 runs (100 atoms): 1,029 to 2,978 s each on 16 vCPUs (AMD EPYC, Intel Xeon).", "HSE06 levels in VASP, 4 runs (100 atoms): 256 to 391 s each on 16 vCPUs (AMD EPYC).", "r²SCAN optical spectrum in VASP, 4 runs (100 atoms): 498 to 1,191 s each on 16 vCPUs (AMD EPYC, Intel Xeon).", "r²SCAN response to a field in VASP, with no result: 193 s on 16 vCPUs (AMD EPYC)."]}